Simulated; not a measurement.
{"formula": "RbK2CmV2O8", "space_group": "P-3m1", "property": "band gap", "method": {"name": "HSE06, without phonons or spin–orbit coupling, but for the values that name the coupling", "program": "dft", "known_error": "We have no test on such magnets, and in our tests on four magnetic dioxides of actinides HSE06 missed the measured gap by 0.3 eV on average."}, "notes": ["Whether the gap is direct is judged in the zone of the magnetic cell, which is twice as large as the crystal's primitive cell and folds its bands.", "That is with the moments along c, and is only an estimate, since a magnet's band edges may be other states in the two methods.", "The remaining notes are on the crystal's structure and ground state.", "Nearly all the compounds of Cm from which the hull is built are copies of like elements' compounds, so a missing competing phase is likelier than usual.", "r²SCAN can choose the wrong magnetic order, or give one to a crystal that really has none."], "structure": {"cell": {"a": 6.021, "c": 7.688}, "sites": [["Rb", "1a", 0, 0, 0], ["K", "2d", "1/3", "2/3", 0.3105], ["Cm", "1b", 0, 0, 0.5], ["V", "2d", "1/3", "2/3", 0.7608], ["O", "2d", "1/3", "2/3", 0.9753], ["O", "6i", 0.1777, 0.8223, 0.6808]], "relaxed_in": "r²SCAN", "starting_structure": "a guess, made by putting other elements into another crystal's structure, with its cell estimated from like compounds, by learned potentials and a fit to DFT's volumes"}, "values": {"band_gap_eV": 4.56, "gap_type": "indirect", "least_direct_gap_eV": 4.73, "band_gap_with_spin_orbit_eV": 4.03}, "ground_state": {"method": "r²SCAN", "program": "dft", "energy_above_hull_meV_per_atom": 10, "band_gap_eV": 2.99, "band_gap_with_spin_orbit_eV": 2.46, "magnetic_order": "antiferromagnetic"}, "notes_on_the_results": {"notes": ["The gap with spin–orbit coupling is HSE06's, less the 0.53 eV that the coupling takes from the gap in r²SCAN on this structure."]}, "run_times": {"this_property": ["HSE06 single point with band energies (28 atoms, 24 k-points, bands at 4 k-points, spin-polarised): 7.2 min on 32 vCPUs (Intel Xeon)."]}}